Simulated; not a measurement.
{"formula": "Ta3V2W3", "space_group": "Immm", "property": "relaxed structure and formation energy", "method": {"name": "r²SCAN", "program": "dft", "known_error": "On magnetic metals in our tests, it missed measured formation enthalpies by 0.08 eV per atom and volumes by 2% on average. Its competing phases and elements may have used any of our builds. Put on one zero, their energies agreed within 0.13 meV per atom in nine of ten, but about one magnetic run in fifty ended in another state."}, "notes": ["A learned potential took the relaxation's first steps, and DFT finished it. No distortion of lower symmetry was looked for, except any that an order of spins or orbitals brings, so the crystal may be unstable against one.", "The values with spin–orbit coupling rest on a further run, with no atom moved and the spins started along c. All the others leave it out.", "The hull is built from a list of measured and predicted phases of these elements, in the same method. Most of those were relaxed by a learned potential and then loosely by DFT, which in a few left the potential's cell as it was.", "In our tests the cohesive energies of 22 transition metals missed by 0.4 eV per atom on average, and a compound carries its elements' errors in proportion.", "The states at the Fermi level are averaged over about 0.1 eV.", "A label such as Ta1 counts that element's sites, in the structure's order.", "The formation energy is relative to bcc Ta, bcc V and bcc W.", "Our list of phases has no other structure of this formula, so none was compared."], "caution": "Some of these results are doubtful; see the notes after them.", "values": {"formation_energy_eV_per_atom": -0.06, "energy_above_hull_meV_per_atom": 83, "cohesive_energy_eV_per_atom": 7.2, "band_gap_eV": 0.0, "states_at_fermi_level_per_eV_per_atom": 0.79, "unenhanced_sommerfeld_coefficient_mJ_per_K2_per_mol_of_atoms": 1.86, "density_g_per_cm3": 15.47, "volume_Å3_per_atom": 16.05, "magnetic_order": "antiferromagnetic", "kind_of_order_is_decided_in_this_method": false, "net_moment_μB_per_formula_unit": 0.0, "formation_energy_with_spin_orbit_eV_per_atom": -0.054, "band_gap_with_spin_orbit_eV": 0.0, "states_at_fermi_level_with_spin_orbit_per_eV_per_atom": 0.79, "dimensions_of_bonding": 3, "is_polar": false, "nearest_neighbours_Å": {"V–W": 2.58, "Ta–V": 2.73, "Ta–W": 2.78}, "neighbours": {"Ta1": "8 W (4 at 2.78 and 4 at 2.83 Å) and 6 Ta (2 at 3.20 and 4 at 3.21 Å)", "Ta2": "4 V (2 at 2.73 and 2 at 3.08 Å), 6 W at 2.78 Å and 4 Ta (2 at 3.20 and 2 at 3.21 Å)", "V": "4 W (2 at 2.58 and 2 at 3.13 Å), 4 Ta (2 at 2.73 and 2 at 3.08 Å) and 6 V (4 at 2.78 and 2 at 3.20 Å)", "W1": "8 Ta at 2.78 Å and 6 W (2 at 3.20 and 4 at 3.26 Å)", "W2": "4 V (2 at 2.58 and 2 at 3.13 Å), 6 Ta (4 at 2.78 and 2 at 2.83 Å) and 4 W (2 at 3.20 and 2 at 3.26 Å)"}, "lowest_mixture_of_other_formulas": [{"formula": "Ta2V3W", "space_group": "R-3m", "share_of_atoms": 0.5, "formation_energy_eV_per_atom": -0.171, "structure_is_from": "Alexandria"}, {"formula": "Ta2W3", "space_group": "I4/mmm", "share_of_atoms": 0.312, "formation_energy_eV_per_atom": -0.117, "structure_is_from": "our own calculations"}, {"formula": "Ta4W5", "space_group": "P-3m1", "share_of_atoms": 0.188, "formation_energy_eV_per_atom": -0.113, "structure_is_by_analogy": true}], "energy_above_that_mixture_meV_per_atom": 83}, "structure": {"cell": {"a": 3.196, "b": 4.544, "c": 17.685}, "sites": [["Ta", "2a", 0, 0, 0], ["Ta", "4j", 0.5, 0, 0.3715], ["V", "4i", 0, 0, 0.2462], ["W", "2c", 0.5, 0.5, 0], ["W", "4j", 0.5, 0, 0.1319]], "relaxed_in": "r²SCAN", "before_relaxation": {"source": "a calculated one from the Alexandria database", "space_group": "Immm", "cell": {"a": 3.212, "b": 4.566, "c": 17.762}, "sites": [["Ta", "2a", 0, 0, 0], ["Ta", "4j", 0.5, 0, 0.3713], ["V", "4i", 0, 0, 0.2466], ["W", "2c", 0.5, 0.5, 0], ["W", "4j", 0.5, 0, 0.132]]}}, "notes_on_the_results": {"notes": ["The magnetic order is undecided, since the lowest states are too close to rank with confidence. Only some starts reach its moments, and DFT often gives such a metal moments that the real one lacks, so this one's may not be real."]}, "run_times": {"relaxation_and_ground_state": ["The learned potential PET-OMat, first guess at the structure, which DFT may not use (8 atoms): 10 s on 4 vCPUs (AMD EPYC).", "r²SCAN single point, 21 runs (8 atoms): from 8 s (288 k-points, light settings) to 24 s (336 k-points, spin-polarised, light settings) on 4 vCPUs (AMD EPYC), summing to 5.7 min.", "r²SCAN single point, 9 runs (16 atoms, spin-polarised): from 16 s (196 k-points, light settings) to 60 s (480 k-points) on 16 vCPUs (AMD EPYC), summing to 3.7 min.", "r²SCAN relaxation, 5 runs: from 10 s (8 atoms, 336 k-points, 5 steps) to 2.4 min (16 atoms, 480 k-points, spin-polarised, 6 steps) on 16 vCPUs (AMD EPYC), summing to 3.1 min.", "r²SCAN single point with band energies (16 atoms, 480 k-points, bands at 272 k-points, spin-polarised): 1.8 min on 16 vCPUs (AMD EPYC).", "r²SCAN single point with density of states (16 atoms, 108 k-points, 864-point k-mesh for the density of states, spin-polarised): 57 s on 16 vCPUs (AMD EPYC).", "r²SCAN+SOC single point with density of states (16 atoms, 108 k-points, 864-point k-mesh for the density of states): 3.0 min on 16 vCPUs (AMD EPYC).", "Together these used 3.7 vCPU-hours."]}}